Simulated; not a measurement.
{"film": "amorphous In–Zn oxide (In:Zn = 1:3)", "defect": "one added H", "method": "Plane-wave PAW DFT in VASP 6.6.1, with the potentials In_d, Ga_d_GW, Zn, O and H, at 450 eV, in a periodic amorphous cell of about 72 metal atoms, made self-consistent at the one k-point (¼, ¼, ¼). Each run begins with a rough one in PBEsol, which in a charged cell gives a BRMIX warning, as it starts from neutral atoms. Every run is a single point at a structure that r²SCAN relaxed in our DFT code, in a cell that a learned potential had quenched. A defect's structure is a minimum from a search about one site. It needn't be the lowest there, nor its charge the stable one. The cell has one defect for about 100 O, and a uniform background cancels any charge. Its O are matched to the perfect film's by the least movement, which also names any vacant site, and a distance from the defect is from the nearest of that site and its H. The O K edge is the absorption of X-rays by one O's 1s electron, in the dipole approximation, as the mean of three polarisations. The cell is made self-consistent, without spin, with a whole 1s electron or half of one taken from that O and from the cell, in the meta-GGA r²SCAN or LAK. With that density held, the empty levels are found at four special k-points. A line's energy is its level, plus the cost in total energy of the whole hole in the same functional, plus one constant for each method, which puts crystalline ZnO's highest peak at 537.6 eV, the median of seven published spectra, which span 1.1 eV. Lines are Gaussians, 1 eV wide at half height, and there are no vibrations or excitations of a second electron. Everything is for 528 to 548 eV. The edge is where the cross-section first reaches 0.25 Mb, the mean energy is weighted by it, and a peak is a maximum that stands out by 3% of the highest. An initial-state shift is the depth of r²SCAN's 1s level with no hole, less the mean in the perfect cell. For that, the levels of the half of the atoms that lie furthest from the defect are aligned with the perfect cell's. The O is the hydroxyl's, or at a vacancy the one within 4 Å whose level the vacancy changes most, up or down. It's compared with the O at the same site of the perfect film. A film's spectrum would be the mean over all its O. The initial-state shifts aren't corrected for the charged defect's periodic images or background. In, Ga and Zn count as bonded to O within 2.65, 2.35 and 2.5 Å, and to H within 2.45, 2.2 and 2.25, and H to O within 1.3.", "film's_making": "The film is modelled by 7 cubic, periodic and stoichiometric cells of 153 atoms, with no surface and no hydrogen of their own. A learned potential cooled each from a melt, at 30 K/ps from 1,900 to 700 K, at no pressure. Most compositions were cooled more slowly, but those like this one then tend to crystallise. 3 more of this film's cells were dropped for beginning to crystallise. r²SCAN relaxed the cells to zero pressure, though a cube keeps a shear stress of about 1 GPa, and aged them: it put a vacancy (neutral, and +2) or a proton at each O, or a hydride beside each metal atom, relaxed, undid that and relaxed again, and kept any form that was over 0.04 eV lower with no O–O or metal–metal bond. A wider search can still find lower ones. A sputtered or ALD film isn't made so, and its structure may differ.", "known_errors": "At three sites in r²SCAN with a whole hole, a 3×3×3 mesh in place of the four k-points changed the cross-section by 1% on average, and moved the edge and peaks by at most 0.1 eV, though a faint peak can come or go. No larger cell was tried, and no second code has repeated a spectrum.", "lab_check": "Six measured peaks of crystalline β-Ga₂O₃, In₂O₃ and Mg(OH)₂ were compared with our nearest ones. On the scale that we had fixed beforehand, from the highest peaks of ZnO and MgO, r²SCAN's with a whole hole were 1.0 eV off on average, or 30% of the peaks' spacing, which misses our bar of 15%. That matched different peaks of MgO, so after seeing the spectra we set the scale here on ZnO alone. On it the miss is 0.5 eV (15%) with a whole hole in either functional, which is no fresh test. Half a hole does as well on the oxides, but gives no separate first peak in the hydroxide. The heights weren't checked, and we found no measured spectrum of a film like these or of a defect.", "series": "O K edges: added H atoms in amorphous In–Zn oxide (In:Zn = 1:3)", "cell": {"name": "cell 7, site 93", "atoms_with_no_defect": "In18 Zn54 O81", "side_Å": 12.42, "film's_density_g/cm³": 6.03}, "charge": "+1", "hydrogen_is": "a hydroxyl", "atoms_within_4_Å_of_the_defect_or_described_below,_by_their_numbers_in_this_cell,_xyz_in_Å": "H 153: 0.00 0.00 0.00; O 109: -0.03 -0.55 0.84; O 93: -0.46 0.77 -1.38; Zn 20: -2.07 -0.45 0.72; Zn 38: 0.20 0.88 2.33; In 12: 1.54 0.45 -2.14; O 135: 2.24 1.47 -0.50; In 9: 1.13 -2.49 0.34; O 124: 1.55 -1.63 -1.58; Zn 67: -1.66 -0.60 -2.16; Zn 19: 0.89 2.73 0.04; Zn 25: 2.88 0.47 1.01; O 132: -0.29 2.64 1.63; O 92: -2.44 -1.80 -0.74; O 144: -2.83 1.31 0.20; O 113: 2.04 0.46 2.78; In 17: -1.78 2.38 -1.81; O 91: 2.91 -1.56 1.23; O 119: -2.45 -0.70 2.59; Zn 58: -2.24 2.64 1.53; O 107: -0.38 -3.41 1.75; O 128: -0.91 -2.20 -3.06", "about_this_form": ["A wider search in r²SCAN has since found a lower form at this site and charge."], "O": "atom 109", "is": "a hydroxyl's O", "neighbours_(and_how_many_O_each_metal_has)": "Zn at 2.04 Å (4 O), Zn at 2.07 Å (4 O), In at 2.31 Å (6 O); H at 1.005 Å", "from_the_defect_Å": 1.01, "in_the_perfect_film": "Zn at 1.97 Å (5 O), Zn at 2.01 Å (4 O), Zn at 2.07 Å (4 O), In at 2.17 Å (6 O)", "moved_from_there_Å": 0.45, "initial-state_shift_in_r²SCAN_eV": 0.89, "of_which_the_change_from_the_perfect_film_eV": 1.11, "absorption_in_the_perfect_film": {"cross-section_in_Mb_at_every_0.5_eV_from_528_eV": {"r²SCAN, whole hole": "0.00 0.00 0.00 0.00 0.01 0.04 0.10 0.22 0.38 0.55 0.74 0.81 0.80 0.77 0.80 0.91 0.93 0.84 0.73 0.66 0.68 0.67 0.64 0.67 0.66 0.62 0.54 0.43 0.34 0.31 0.33 0.33 0.32 0.33 0.36 0.39 0.39 0.40 0.40 0.38 0.38", "r²SCAN, half a hole": "0.00 0.00 0.00 0.01 0.04 0.09 0.17 0.27 0.38 0.53 0.67 0.80 0.85 0.82 0.87 1.01 1.04 0.96 0.85 0.85 0.87 0.83 0.83 0.83 0.83 0.81 0.69 0.52 0.42 0.41 0.42 0.41 0.40 0.42 0.43 0.43 0.45 0.45 0.43 0.43 0.45", "LAK, whole hole": "0.00 0.00 0.00 0.00 0.01 0.04 0.11 0.23 0.39 0.56 0.74 0.80 0.79 0.76 0.80 0.89 0.88 0.80 0.69 0.64 0.66 0.64 0.61 0.64 0.63 0.59 0.52 0.41 0.33 0.30 0.32 0.32 0.32 0.32 0.36 0.38 0.38 0.39 0.39 0.37 0.37"}, "peaks_in_eV_(and_Mb)": {"r²SCAN, whole hole": "533.6 (0.81), 535.8 (0.94), 539.7 (0.67)", "r²SCAN, half a hole": "533.9 (0.85), 535.9 (1.05)", "LAK, whole hole": "533.6 (0.80), 535.7 (0.90), 539.7 (0.65), 546.7 (0.40)"}, "edge_eV": {"r²SCAN, whole hole": 531.6, "r²SCAN, half a hole": 531.41, "LAK, whole hole": 531.56}, "mean_energy_eV": {"r²SCAN, whole hole": 538.51, "r²SCAN, half a hole": 538.67, "LAK, whole hole": 538.47}}, "absorption_with_the_defect": {"cross-section_in_Mb_at_every_0.5_eV_from_528_eV": {"r²SCAN, whole hole": "0.00 0.00 0.00 0.00 0.00 0.00 0.00 0.01 0.02 0.08 0.19 0.34 0.48 0.63 0.72 0.76 0.81 0.89 1.00 1.07 1.15 1.16 1.19 1.19 1.07 0.91 0.73 0.60 0.52 0.46 0.36 0.28 0.25 0.25 0.25 0.27 0.30 0.36 0.41 0.40 0.39", "r²SCAN, half a hole": "0.00 0.00 0.00 0.00 0.00 0.00 0.01 0.03 0.07 0.14 0.24 0.33 0.43 0.54 0.66 0.74 0.75 0.77 0.83 0.91 0.97 0.98 1.09 1.20 1.23 1.25 1.22 1.08 0.93 0.77 0.57 0.44 0.38 0.35 0.34 0.35 0.40 0.45 0.45 0.45 0.45", "LAK, whole hole": "0.00 0.00 0.00 0.00 0.00 0.00 0.00 0.00 0.02 0.07 0.17 0.31 0.45 0.60 0.71 0.76 0.81 0.89 1.00 1.06 1.15 1.16 1.17 1.17 1.04 0.89 0.74 0.59 0.50 0.44 0.37 0.28 0.24 0.24 0.24 0.26 0.30 0.34 0.40 0.40 0.38"}, "peaks_in_eV_(and_Mb)": {"r²SCAN, whole hole": "539.2 (1.21)", "r²SCAN, half a hole": "540.6 (1.25)", "LAK, whole hole": "539.3 (1.19)"}, "edge_eV": {"r²SCAN, whole hole": 533.19, "r²SCAN, half a hole": 533.07, "LAK, whole hole": 533.29}, "mean_energy_eV": {"r²SCAN, whole hole": 539.34, "r²SCAN, half a hole": 539.89, "LAK, whole hole": 539.36}}, "change_from_the_perfect_film_eV": {"edge": {"r²SCAN, whole hole": 1.59, "r²SCAN, half a hole": 1.65, "LAK, whole hole": 1.74}, "mean energy": {"r²SCAN, whole hole": 0.83, "r²SCAN, half a hole": 1.21, "LAK, whole hole": 0.88}}, "run_times": ["r²SCAN ground state, with core levels and field gradients, in VASP, 2 runs (153 to 154 atoms): 355 to 482 s each on 16 vCPUs (Intel Xeon).", "r²SCAN single point with a core hole, and its absorption at that density, in VASP, 2 runs (153 to 154 atoms): 1,141 to 2,249 s each on 16 vCPUs (AMD EPYC, Intel Xeon).", "r²SCAN single point with half a core hole, and its absorption at that density, in VASP, 2 runs (153 to 154 atoms): 1,114 to 1,206 s each on 16 vCPUs (AMD EPYC).", "LAK single point with a core hole, and its absorption at that density, in VASP, 2 runs (153 to 154 atoms): 1,688 to 1,823 s each on 16 vCPUs (AMD EPYC, Intel Xeon).", "LAK ground state, with core levels and field gradients, in VASP, 2 runs (153 to 154 atoms): 480 to 797 s each on 16 vCPUs (AMD EPYC, Intel Xeon)."]}